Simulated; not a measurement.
{"formula": "Ru5Si3", "space_group": "Pbam", "property": "shifts of the vibrations at Γ with pressure", "method": {"name": "harmonic modes at Γ, from force constants by perturbation theory in r²SCAN, in cells with 2% less and more volume, with the shape and atoms relaxed", "program": "The DFT code, with our own scripts for the modes and their slopes", "known_error": "In our only test on a metal, Sb, the slope was nearly twice the measured one, while in 14 insulators without moments, half of 62 measured slopes, all under 10 cm⁻¹ per GPa, were met within 0.4."}, "notes": ["A Grüneisen parameter is −d ln ν/d ln V, and a slope is that times the frequency over the bulk modulus, both at zero pressure and 0 K.", "In our tests, two codes' Grüneisen parameters differed by up to 0.15 for lines above 170 cm⁻¹, and mostly by up to 0.4 for those from 90 to 150, and none under 90 was compared. For a line near 90 cm⁻¹ that pressure softens fast, they were −5.9 and −4.4.", "In our tests on 20 non-magnetic metals in r²SCAN, 1.5 times the k-points along each axis changed the highest line's Grüneisen parameter by 3% or less in 18, and by 10 and 14% in the other two.", "The k-points can move a metal's low modes far: in our tests a denser mesh raised one by half in one metal, and made a large imaginary one real in another."], "caution": "Some of these results are doubtful; see the notes after them.", "structure": {"cell": {"a": 5.234, "b": 9.784, "c": 4.018}, "sites": [["Ru", "2a", 0, 0, 0], ["Ru", "4g", 0.1579, 0.2731, 0], ["Ru", "4h", 0.1654, 0.6094, 0.5], ["Si", "2c", 0, 0.5, 0], ["Si", "4h", 0.1302, 0.8636, 0.5]], "relaxed_in": "r²SCAN", "starting_structure": "a calculated one from the Materials Project"}, "values": {"highest_mode_slope_cm-1_per_GPa": 2.5, "highest_mode_gruneisen_parameter": 1.54, "least_gruneisen_parameter_of_modes_from_50_cm-1": -0.6, "modes": [{"frequency_cm-1": 91, "symmetry": "B2u", "allowed_in": "infrared", "gruneisen_parameter": -0.6, "slope_cm-1_per_GPa": -0.2, "kinetic_energy_and_motion": "Ru 78%, Si 22%"}, {"frequency_cm-1": 100, "symmetry": "Au", "allowed_in": "neither Raman nor infrared", "gruneisen_parameter": 0.0, "slope_cm-1_per_GPa": 0.0, "kinetic_energy_and_motion": "Ru 83%, Si 17%"}, {"frequency_cm-1": 111, "symmetry": "B3u", "allowed_in": "infrared", "gruneisen_parameter": 5.4, "slope_cm-1_per_GPa": 2.3, "kinetic_energy_and_motion": "Ru 87%"}, {"frequency_cm-1": 118, "symmetry": "B2g", "allowed_in": "Raman", "gruneisen_parameter": 2.0, "slope_cm-1_per_GPa": 0.9, "kinetic_energy_and_motion": "Ru 94%"}, {"frequency_cm-1": 119, "symmetry": "B2u", "allowed_in": "infrared", "gruneisen_parameter": 4.0, "slope_cm-1_per_GPa": 1.8, "kinetic_energy_and_motion": "Ru 91%"}, {"frequency_cm-1": 120, "symmetry": "Ag", "allowed_in": "Raman", "gruneisen_parameter": 2.1, "slope_cm-1_per_GPa": 1.0, "kinetic_energy_and_motion": "Ru 85%"}, {"frequency_cm-1": 127, "symmetry": "Au", "allowed_in": "neither Raman nor infrared", "gruneisen_parameter": 2.3, "slope_cm-1_per_GPa": 1.1, "kinetic_energy_and_motion": "Ru 90%"}, {"frequency_cm-1": 134, "symmetry": "B3g", "allowed_in": "Raman", "gruneisen_parameter": 1.1, "slope_cm-1_per_GPa": 0.6, "kinetic_energy_and_motion": "Ru 92%"}, {"frequency_cm-1": 143, "symmetry": "Ag", "allowed_in": "Raman", "gruneisen_parameter": 2.3, "slope_cm-1_per_GPa": 1.2, "kinetic_energy_and_motion": "Si 70%, Ru 30%"}, {"frequency_cm-1": 148, "symmetry": "B1u", "allowed_in": "infrared", "gruneisen_parameter": 3.2, "slope_cm-1_per_GPa": 1.8, "kinetic_energy_and_motion": "Ru 90%"}, {"frequency_cm-1": 155, "symmetry": "B1g", "allowed_in": "Raman", "gruneisen_parameter": 2.7, "slope_cm-1_per_GPa": 1.6, "kinetic_energy_and_motion": "Ru 84%, Si 16%"}, {"frequency_cm-1": 159, "symmetry": "B3u", "allowed_in": "infrared", "gruneisen_parameter": 2.8, "slope_cm-1_per_GPa": 1.7, "kinetic_energy_and_motion": "Ru 87%"}, {"frequency_cm-1": 164, "symmetry": "B2u", "allowed_in": "infrared", "gruneisen_parameter": 1.7, "slope_cm-1_per_GPa": 1.1, "kinetic_energy_and_motion": "Ru 57%, Si 43%"}, {"frequency_cm-1": 167, "symmetry": "B3u", "allowed_in": "infrared", "gruneisen_parameter": 1.1, "slope_cm-1_per_GPa": 0.7, "kinetic_energy_and_motion": "Ru 83%, Si 17%"}, {"frequency_cm-1": 177, "symmetry": "B1u", "allowed_in": "infrared", "gruneisen_parameter": 2.25, "slope_cm-1_per_GPa": 1.5, "kinetic_energy_and_motion": "Ru 84%, Si 16%"}, {"frequency_cm-1": 191, "symmetry": "Au", "allowed_in": "neither Raman nor infrared", "gruneisen_parameter": 2.15, "slope_cm-1_per_GPa": 1.6, "kinetic_energy_and_motion": "Ru 91%"}, {"frequency_cm-1": 192, "symmetry": "B1g", "allowed_in": "Raman", "gruneisen_parameter": 1.34, "slope_cm-1_per_GPa": 1.0, "kinetic_energy_and_motion": "Ru 85%"}, {"frequency_cm-1": 196, "symmetry": "B3u", "allowed_in": "infrared", "gruneisen_parameter": 1.78, "slope_cm-1_per_GPa": 1.3, "kinetic_energy_and_motion": "Ru 89%"}, {"frequency_cm-1": 200, "symmetry": "B2u", "allowed_in": "infrared", "gruneisen_parameter": 2.63, "slope_cm-1_per_GPa": 2.0, "kinetic_energy_and_motion": "Ru 89%"}, {"frequency_cm-1": 202, "symmetry": "B3u", "allowed_in": "infrared", "gruneisen_parameter": 1.87, "slope_cm-1_per_GPa": 1.4, "kinetic_energy_and_motion": "Ru 97%"}, {"frequency_cm-1": 203, "symmetry": "Ag", "allowed_in": "Raman", "gruneisen_parameter": 1.79, "slope_cm-1_per_GPa": 1.4, "kinetic_energy_and_motion": "Ru 96%"}, {"frequency_cm-1": 212, "symmetry": "Ag", "allowed_in": "Raman", "gruneisen_parameter": 1.48, "slope_cm-1_per_GPa": 1.2, "kinetic_energy_and_motion": "Ru 92%"}, {"frequency_cm-1": 216, "symmetry": "B1g", "allowed_in": "Raman", "gruneisen_parameter": 1.75, "slope_cm-1_per_GPa": 1.4, "kinetic_energy_and_motion": "Ru 94%"}, {"frequency_cm-1": 226, "symmetry": "B2g", "allowed_in": "Raman", "gruneisen_parameter": 1.75, "slope_cm-1_per_GPa": 1.5, "kinetic_energy_and_motion": "Ru 97%"}, {"frequency_cm-1": 227, "symmetry": "B3g", "allowed_in": "Raman", "gruneisen_parameter": 1.47, "slope_cm-1_per_GPa": 1.3, "kinetic_energy_and_motion": "Ru 100%"}, {"frequency_cm-1": 227, "symmetry": "B2u", "allowed_in": "infrared", "gruneisen_parameter": 2.72, "slope_cm-1_per_GPa": 2.4, "kinetic_energy_and_motion": "Si 50%, Ru 50%; stretches Ru–Si"}, {"frequency_cm-1": 248, "symmetry": "B3u", "allowed_in": "infrared", "gruneisen_parameter": 2.53, "slope_cm-1_per_GPa": 2.4, "kinetic_energy_and_motion": "Si 77%, Ru 23%; stretches Ru–Si"}, {"frequency_cm-1": 260, "symmetry": "B2u", "allowed_in": "infrared", "gruneisen_parameter": 3.4, "slope_cm-1_per_GPa": 3.4, "kinetic_energy_and_motion": "Si 74%, Ru 26%; stretches Ru–Si"}, {"frequency_cm-1": 266, "symmetry": "B1g", "allowed_in": "Raman", "gruneisen_parameter": 1.68, "slope_cm-1_per_GPa": 1.7, "kinetic_energy_and_motion": "Si 68%, Ru 32%; stretches Ru–Si"}, {"frequency_cm-1": 267, "symmetry": "B2u", "allowed_in": "infrared", "gruneisen_parameter": 2.3, "slope_cm-1_per_GPa": 2.3, "kinetic_energy_and_motion": "Ru 85%"}, {"frequency_cm-1": 268, "symmetry": "Ag", "allowed_in": "Raman", "gruneisen_parameter": 1.82, "slope_cm-1_per_GPa": 1.9, "kinetic_energy_and_motion": "Ru 88%"}, {"frequency_cm-1": 268, "symmetry": "B1g", "allowed_in": "Raman", "gruneisen_parameter": 2.23, "slope_cm-1_per_GPa": 2.3, "kinetic_energy_and_motion": "Ru 92%"}, {"frequency_cm-1": 273, "symmetry": "B3u", "allowed_in": "infrared", "gruneisen_parameter": 2.68, "slope_cm-1_per_GPa": 2.8, "kinetic_energy_and_motion": "Si 77%, Ru 23%; stretches Ru–Si"}, {"frequency_cm-1": 328, "symmetry": "B1u", "allowed_in": "infrared", "gruneisen_parameter": 2.21, "slope_cm-1_per_GPa": 2.8, "kinetic_energy_and_motion": "Si 79%, Ru 21%; stretches Ru–Si"}, {"frequency_cm-1": 328, "symmetry": "B3u", "allowed_in": "infrared", "gruneisen_parameter": 1.37, "slope_cm-1_per_GPa": 1.7, "kinetic_energy_and_motion": "Si 90%; stretches Ru–Si"}, {"frequency_cm-1": 329, "symmetry": "B2g", "allowed_in": "Raman", "gruneisen_parameter": 2.04, "slope_cm-1_per_GPa": 2.6, "kinetic_energy_and_motion": "Si 90%; stretches Ru–Si"}, {"frequency_cm-1": 332, "symmetry": "B2u", "allowed_in": "infrared", "gruneisen_parameter": 1.25, "slope_cm-1_per_GPa": 1.6, "kinetic_energy_and_motion": "Si 77%, Ru 23%; stretches Ru–Si"}, {"frequency_cm-1": 338, "symmetry": "Au", "allowed_in": "neither Raman nor infrared", "gruneisen_parameter": 1.89, "slope_cm-1_per_GPa": 2.4, "kinetic_energy_and_motion": "Si 84%, Ru 16%; stretches Ru–Si"}, {"frequency_cm-1": 343, "symmetry": "Ag", "allowed_in": "Raman", "gruneisen_parameter": 1.35, "slope_cm-1_per_GPa": 1.8, "kinetic_energy_and_motion": "Si 90%; stretches Ru–Si"}, {"frequency_cm-1": 346, "symmetry": "B3g", "allowed_in": "Raman", "gruneisen_parameter": 1.69, "slope_cm-1_per_GPa": 2.2, "kinetic_energy_and_motion": "Si 92%; stretches Ru–Si"}, {"frequency_cm-1": 360, "symmetry": "B1g", "allowed_in": "Raman", "gruneisen_parameter": 1.42, "slope_cm-1_per_GPa": 2.0, "kinetic_energy_and_motion": "Si 87%; stretches Ru–Si"}, {"frequency_cm-1": 392, "symmetry": "B1u", "allowed_in": "infrared", "gruneisen_parameter": 1.28, "slope_cm-1_per_GPa": 1.9, "kinetic_energy_and_motion": "Si 81%, Ru 19%; stretches Ru–Si"}, {"frequency_cm-1": 396, "symmetry": "Au", "allowed_in": "neither Raman nor infrared", "gruneisen_parameter": 1.2, "slope_cm-1_per_GPa": 1.8, "kinetic_energy_and_motion": "Si 80%, Ru 20%; stretches Ru–Si"}, {"frequency_cm-1": 417, "symmetry": "B3u", "allowed_in": "infrared", "gruneisen_parameter": 1.45, "slope_cm-1_per_GPa": 2.3, "kinetic_energy_and_motion": "Si 86%; stretches Ru–Si"}, {"frequency_cm-1": 421, "symmetry": "B2u", "allowed_in": "infrared", "gruneisen_parameter": 1.54, "slope_cm-1_per_GPa": 2.5, "kinetic_energy_and_motion": "Si 84%, Ru 16%; stretches Ru–Si"}], "bulk_modulus_GPa": 261, "percent_change_of_axes_for_1_percent_of_volume": {"a": 0.52, "b": 0.29, "c": 0.19}}, "ground_state": {"method": "r²SCAN", "program": "dft", "energy_above_hull_meV_per_atom": 38, "magnetic_order": "none"}, "notes_on_the_results": {"notes": ["If it's really a metal, free electrons largely hide the infrared lines.", "A separate calculation of its harmonic spectrum, by frozen waves, found no imaginary mode at its own wavevectors.", "The remaining notes are on the crystal's structure and ground state.", "Learned potentials relaxed some other structures of this formula and put them higher, and DFT didn't calculate them, so one may still be lower."]}, "run_times": {"this_property": ["r²SCAN relaxation in a fixed cell, 8 runs (16 atoms, 448 k-points): from 20 s (3 steps) to 42 s (4 steps) on 16 vCPUs (AMD EPYC), summing to 3.8 min.", "r²SCAN DFPT Γ-point phonons with their ground state, 3 runs (16 atoms, 448 k-points): 43 to 50 min each on 16 vCPUs (AMD EPYC), summing to 2.3 h.", "Together these used 39 vCPU-hours."]}}